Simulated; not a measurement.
{"formula": "Bi6ZnO7(PO4)2", "space_group": "C2", "property": "point defect", "of": {"defect": "interstitial H"}, "method": {"name": "HSE06 supercell at one k-point, with the atoms held where r²SCAN left them after a search in PBEsol, and corrected for its size", "program": "VASP 6.6.1, with our DFT code for the band gap and the permittivities, and pydefect 0.10.1 for the correction", "known_error": "Hydrogen's levels were 0.09 eV from measured ones on average in eight semiconductors, though in wide gaps it came out deep where a shallow state is also seen."}, "notes": ["Charges from +1 to −1 were calculated, in a supercell of 144 atoms whose images lie 11.2 Å apart. There, at one mean-value k-point, away from Γ, VASP relaxed eleven defect structures with PBEsol, and then, with r²SCAN, the best at each charge that the defect held. A relaxation stops, often at its first step in the second functional, once it is predicted to gain under 4 meV more in the first or 8 meV in the second, and that gain is counted. One that runs out of steps may have up to 50 meV left. The size correction (after Kumagai and Oba) uses a static permittivity of 20 to 38 by axis.", "Only its likeliest places were calculated, so a lower one may have been missed. Only the nearest neighbours are listed, so longer bonds may be left out.", "In such a compound of Bi, HSE06's gap may be too wide as well as too narrow, and the levels' depths err with it.", "The remaining notes are on the crystal's structure and ground state.", "With spin–orbit coupling a gap in r²SCAN is usually too narrow, so it needn't be nearer the real one than the gap without."], "caution": "The crystal's structure or ground state is in some doubt; see the notes after the results.", "values": {"host_band_gap_eV": 4.06, "stable_charges": [1, -1], "transition_levels": [{"charges": "+1/-1", "above_valence_band_eV": 3.31, "below_conduction_band_eV": 0.75}]}, "structure": {"cell": {"a": 15.232, "b": 5.456, "c": 17.123, "beta": 104.6}, "sites": [["Bi", "4c", 0.0219, 0, 0.4039], ["Bi", "4c", 0.0278, 0.543, 0.7444], ["Bi", "4c", 0.0709, 1.0072, 0.924], ["Bi", "4c", 0.0958, 0.5032, 0.0881], ["Bi", "4c", 0.1429, 0.0201, 0.244], ["Bi", "4c", 0.2083, 0.4855, 0.3904], ["Zn", "4c", 0.1893, 0.9761, 0.77], ["P", "4c", 0.1389, 0.4371, 0.5754], ["P", "4c", 0.2163, 0.4667, 0.8979], ["O", "2a", 0, 0.26, 0], ["O", "2a", 0, 0.7502, 0], ["O", "4c", 0.0229, 0.7373, 0.1612], ["O", "4c", 0.0327, 0.2333, 0.1595], ["O", "4c", 0.0516, 0.3837, 0.6044], ["O", "4c", 0.0688, 0.911, 0.7099], ["O", "4c", 0.0924, 0.7201, 0.3375], ["O", "4c", 0.0944, 0.2102, 0.3365], ["O", "4c", 0.1409, 0.2719, 0.5026], ["O", "4c", 0.1438, 0.7087, 0.5553], ["O", "4c", 0.1754, 0.6945, 0.8462], ["O", "4c", 0.176, 0.4502, 0.9706], ["O", "4c", 0.1808, 0.2386, 0.8438], ["O", "4c", 0.1795, -0.0239, 0.0835], ["O", "4c", 0.2063, 0.4034, 0.2646], ["O", "4c", 0.2222, 0.3598, 0.6449]], "relaxed_in": "r²SCAN", "starting_structure": "a calculated one from the Materials Project"}, "ground_state": {"method": "r²SCAN", "program": "our DFT code", "energy_above_hull_meV_per_atom": 0, "magnetic_order": "none"}, "notes_on_the_results": {"notes": ["VASP then ran HSE06 on four of the defect's structures and on the perfect cell, with the atoms held. Those are the states that were stable in r²SCAN or might become so, and the hybrid hasn't tested any other charge. The valence-band top is the perfect cell's highest level, moved by r²SCAN's step from its k-point to the true top, and the gap of 4.1 eV is HSE06's by our DFT code. These values leave out spin–orbit coupling, which narrows the ground state's gap by 0.39 eV.", "As the Fermi level rises through the gap, the defect's charge goes from +1 to −1. (+1/−1) lies 3.31 eV above the valence-band top and 0.75 eV below the conduction-band bottom. It takes more than one electron at once (negative U), and there the charge 0 lies 0.74 eV higher by a hydrogen-like estimate.", "Counting from the valence-band top, the study from r²SCAN's energies, in the same gap, has (+1/−1) at 3.25 eV.", "At a charge of +1, it has 1 O at 0.97 Å. At a charge of −1, it has 1 Bi at 1.87 Å.", "The remaining notes are on the crystal's structure and ground state.", "The ground state's band edges weren't searched for again with spin–orbit coupling, so its gap with that may be too wide.", "Without spin–orbit coupling, a wide gap in r²SCAN of an oxide of Bi is typically within about 10% of the measured edge of absorption."]}, "run_times": {"this_property": ["Our DFT code, r²SCAN single point, 2 runs (48 atoms): 20 s (25 k-points) and 49 s (80 k-points) on 16 vCPUs (AMD EPYC).", "Our DFT code, HSE06 single point with band energies (48 atoms, 12 k-points, bands at 5 k-points): 7.1 min on 32 vCPUs (AMD EPYC).", "Our DFT code, r²SCAN single point with band energies (48 atoms, 36 k-points, bands at 4 k-points): 28 s on 16 vCPUs (AMD EPYC).", "Our DFT code, r²SCAN DFPT Γ-point phonons, permittivity and Born charges with their ground state (48 atoms, 25 k-points, further k-points of its own for the field's response): 9.5 min on 16 vCPUs (AMD EPYC).", "pydefect, finite-size charge corrections, 16 runs: 2 to 4 s each on 4 vCPUs, summing to 48 s.", "Its runs, timed or not, include those on the perfect crystal, and the semilocal search for the defect's structures."]}}